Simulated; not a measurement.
{"conductor": "TiAl (L10)", "space_group": "P4/mmm (123)", "shape": "a free-standing wire along [100]", "atoms_in_the_bare_cut's_repeat": "Al16Ti16", "nominal_diameter_nm_at_r²SCAN's_lattice": 1.28, "series": ["The wires of TiAl (L10) along [100]", "Conductors' bare wires of about 1.25 nm in diameter"], "about": "The ballistic conductance counts the channels that are open along the current, with the atoms at rest. It's the most that this perfect periodic structure could pass, with ideal contacts, and isn't a resistivity: a real line conducts far less once it's longer than a mean free path, and roughness can scatter its surface's states most.", "method": "Plane-wave PAW DFT in VASP, in r²SCAN, PBEsol and RPBE, at 450 eV, with the datasets Al and Ti_pv, about 11 Å of vacuum and no dipole correction. The structure is r²SCAN's, and in PBEsol and RPBE it's scaled evenly to that method's own bulk volume, without being relaxed again. The self-consistent run, which gives the work function, has a Gaussian smearing of 0.06 eV, and k-points that span 60 Å or more. In its fixed potential we took the bands and their slopes at 48 k-points in r²SCAN, on a mesh that is 3 times as fine near the Fermi level. Our own script then continued each level linearly across its cell of that mesh, found the chemical potential at 300 K, and averaged the number of open channels over the electrons' energies. The bulk's values are calculated likewise, along the same direction. The nominal diameter and cross-section are those of a cylinder that holds the conductor's atoms at the bulk's mean volume for an atom. The excess energy is at 0 K, over as much of the bulk crystal as its atoms make. 1 fΩ m² is 10⁻¹⁵ Ω m², and one quantum is 77.5 µS.", "structure_found_by": "Of the round cuts of about this diameter through the crystal, we took the one that breaks the fewest bonds for its girth and keeps near the formula, by a count of bonds and not by DFT. It keeps r²SCAN's bulk lattice along its axis, in the shortest repeat. PBEsol relaxed all its atoms, both as cut and from a shaken start with no symmetry. The shaken one ended no lower, to within 9 meV, so r²SCAN then relaxed the other. Longer repeats and other packings weren't searched, so it needn't be the lowest form, and a real wire might reconstruct or break up. r²SCAN's relaxation has 0.1 eV of smearing, and k-points that span 80 Å or more. With those it also tried a start with parallel moments and one with mixed signs. The cell is 1.063 eV lower with moments, so it was relaxed again with them, and the other methods start from those. Each method's final run also started from larger moments, whose state is taken, with no further relaxation, if it's over 3 meV lower. Another magnetic order may be lower still.", "tests": "Our sums gave free electrons' exact conductance within 1% in one, two and three dimensions, but they can miscount at a node or a small gap, usually upwards, unless the mesh there is very fine. Several metals' bulk conductances are within about 1% of those that a second code, our DFT code, gave by another method, and CoSi's and CuAl2's within 3%. A finer mesh moved most tested bulks' by at most about 1%. In six wires, of Cu, Ru, Mo, NiAl, CoSi and NbAs, a cutoff of 600 eV, 5 Å more vacuum or denser k-points in the self-consistent run moved r²SCAN's conductance by at most 1.3%, its excess energy by 0.2% and its work function by 0.09 eV (2%). Two other settings matter more. ", "lab_check": "The conductance hasn't been checked against measurements. The work functions missed our check, on 24 clean faces of ten elements, in films of 1.5 nm or more, against Derry, Kern and Worth's recommended values (as arXiv:1902.07811 quotes them). On average r²SCAN's were 0.28 eV (5.9%) off, PBEsol's 0.20 eV (4.2%) and RPBE's 0.41 eV (8.7%), mostly too low, where our mark was 5%. Their changes between faces were 38 to 43% off, against a mark of 35%, though about 89% had the right sign.", "doubts": ["Its planes and directions are indexed in the four-atom, face-centred cell.", "Some of these results are doubtful; see the notes after them."], "results": {"r²SCAN": {"ballistic_conductance_along": {"[100]": {"in_quanta_of_2e2_over_h": 4.15, "per_area_of_the_cross_section_per_fOhm_m2": 0.249, "the_bulk's_per_fOhm_m2": 0.853, "over_the_bulk's": 0.292, "quanta_with_the_chemical_potential_shifted_by_eV": {"-0.2": 4.39, "-0.1": 4.96, "+0.1": 3.19, "+0.2": 3.89}, "percent_in_the_up_spin": 43, "conductivity_over_the_bulk's_if_all_states_had_one_lifetime": 0.132}}, "density_of_states_at_the_chemical_potential_per_eV_and_atom_of_the_conductor": 0.515, "the_bulk's_density_of_states": 0.778, "work_function_eV": 3.8, "excess_energy_eV_per_atom": 0.681, "excess_energy_per_nominal_surface_J_m2": 2.18, "moments_in_the_atoms'_spheres_muB": {"least": -1.27, "most": 1.43, "sum": 1.01}}, "PBEsol": {"lengths_scaled_by": 0.9942, "ballistic_conductance_along": {"[100]": {"in_quanta_of_2e2_over_h": 6.01, "per_area_of_the_cross_section_per_fOhm_m2": 0.364, "the_bulk's_per_fOhm_m2": 0.895, "over_the_bulk's": 0.407, "quanta_with_the_chemical_potential_shifted_by_eV": {"-0.2": 7.2, "-0.1": 5.17, "+0.1": 5.72, "+0.2": 6.38}, "percent_in_the_up_spin": 49, "conductivity_over_the_bulk's_if_all_states_had_one_lifetime": 0.159}}, "density_of_states_at_the_chemical_potential_per_eV_and_atom_of_the_conductor": 0.903, "the_bulk's_density_of_states": 0.891, "work_function_eV": 3.81, "excess_energy_eV_per_atom": 0.708, "excess_energy_per_nominal_surface_J_m2": 2.29, "moments_in_the_atoms'_spheres_muB": {"least": -0.98, "most": 0.75, "sum": 0.24}}, "RPBE": {"lengths_scaled_by": 1.0112, "ballistic_conductance_along": {"[100]": {"in_quanta_of_2e2_over_h": 4.37, "per_area_of_the_cross_section_per_fOhm_m2": 0.256, "the_bulk's_per_fOhm_m2": 0.849, "over_the_bulk's": 0.301, "quanta_with_the_chemical_potential_shifted_by_eV": {"-0.2": 4.76, "-0.1": 5.14, "+0.1": 3.76, "+0.2": 5.3}, "percent_in_the_up_spin": 51, "conductivity_over_the_bulk's_if_all_states_had_one_lifetime": 0.101}}, "density_of_states_at_the_chemical_potential_per_eV_and_atom_of_the_conductor": 0.819, "the_bulk's_density_of_states": 0.905, "work_function_eV": 3.67, "excess_energy_eV_per_atom": 0.615, "excess_energy_per_nominal_surface_J_m2": 1.92, "moments_in_the_atoms'_spheres_muB": {"least": -0.97, "most": 1.19, "sum": 0.46}}}, "agreement_on_the_conductance_per_area": {"[100]": {"range_across_methods_as_percent_of_their_mean": 40, "it_is": "below the bulk's in every method"}}, "inside_the_wire": {"about": "In r²SCAN. The shares of the conductance along [100] weigh each state by its projections on the atoms' spheres, which favour d orbitals.", "a_bond_joins_atoms_of_the_ideal_cut_within_A": 3.37, "percent_of_the_bulk's_bonds_lost": 22, "mean_change_in_a_bond's_length_percent": -1.1, "widest_distance_across_between_nuclei_A": 11.5, "percent_of_atoms_that_lost_a_bond": 62, "percent_of_the_conductance_on_those": 64}, "structure_in_r²SCAN": {"repeat_A": [[3.9766, 0.0, 0.0]], "currents'_directions": {"[100]": [1.0, 0.0, 0.0]}, "atoms_A": [["Al", 0.0, 4.659, 8.908], ["Ti", 1.988, 4.683, 10.879], ["Al", 1.988, 6.74, 8.91], ["Ti", 0.0, 6.712, 10.866], ["Al", 1.988, 2.707, 8.874], ["Ti", 1.988, 4.737, 6.936], ["Ti", 0.0, 2.66, 10.955], ["Ti", 0.0, 6.67, 6.938], ["Al", 0.0, 4.71, 12.86], ["Al", 0.0, 8.684, 8.873], ["Ti", 0.0, 2.751, 6.735], ["Al", 1.988, 6.712, 12.862], ["Ti", 1.988, 8.756, 10.973], ["Al", 1.988, 2.63, 12.959], ["Ti", 1.988, 8.66, 6.717], ["Al", 0.0, 0.775, 8.813], ["Ti", 1.988, 0.718, 10.833], ["Al", 0.0, 4.758, 4.907], ["Al", 0.0, 8.751, 12.966], ["Al", 1.988, 6.64, 4.905], ["Ti", 1.988, 0.876, 6.876], ["Al", 1.988, 2.86, 4.885], ["Ti", 1.988, 4.743, 14.752], ["Al", 1.988, 10.618, 8.804], ["Al", 0.0, 0.793, 12.911], ["Ti", 0.0, 6.659, 14.784], ["Ti", 0.0, 10.65, 10.827], ["Al", 0.0, 8.541, 4.875], ["Ti", 0.0, 2.84, 14.863], ["Ti", 0.0, 10.503, 6.89], ["Al", 1.988, 10.617, 12.918], ["Ti", 1.988, 8.587, 14.871]], "their_moments_muB": [0.0, 0.46, 0.01, -0.48, 0.0, -0.32, 0.0, -0.36, 0.0, -0.01, 0.38, 0.01, 0.37, 0.02, 0.39, -0.01, -1.06, 0.01, 0.0, 0.0, 1.43, 0.01, 0.06, -0.04, 0.04, 0.18, 1.03, 0.02, -1.27, 1.37, -0.03, -1.25]}, "notes_on_the_results": {"doubts": ["It has moments in r²SCAN, unlike the bulk in these runs. r²SCAN tends to overestimate a metal's moments, so they may be too large or spurious."]}, "run_times": ["r²SCAN relaxation of a bulk crystal, in VASP (2 atoms): 24 s on 16 vCPUs (AMD EPYC).", "r²SCAN bands of a bulk crystal, in VASP (2 atoms): 629 s on 16 vCPUs (Intel Xeon).", "PBEsol relaxation of a bulk crystal, in VASP, 2 runs (2 atoms): 21 to 22 s each on 16 vCPUs (AMD EPYC).", "PBEsol bands of a bulk crystal, in VASP (2 atoms): 284 s on 16 vCPUs (AMD EPYC).", "RPBE relaxation of a bulk crystal, in VASP, 2 runs (2 atoms): 9 to 23 s each on 16 vCPUs (AMD EPYC).", "RPBE bands of a bulk crystal, in VASP (2 atoms): 62 s on 16 vCPUs (AMD EPYC).", "PBEsol relaxation of a wire, in VASP, 2 runs (32 atoms): 466 to 619 s each on 32 vCPUs (AMD EPYC).", "r²SCAN relaxation of a wire, in VASP, 2 runs (32 atoms): 1,661 to 2,302 s each on 32 vCPUs (AMD EPYC).", "r²SCAN single point of a wire, in VASP, 3 runs (32 atoms): 860 to 1,927 s each on 32 vCPUs (AMD EPYC).", "r²SCAN relaxation of a wire, in VASP, which ended unfinished (32 atoms): 5,743 s on 32 vCPUs (AMD EPYC).", "r²SCAN bands of a wire, in VASP (32 atoms): 4,856 s on 32 vCPUs (AMD EPYC).", "r²SCAN single point of a bulk crystal, in VASP (2 atoms): 91 s on 16 vCPUs (AMD EPYC).", "PBEsol bands of a wire, in VASP (32 atoms): 2,299 s on 32 vCPUs (Intel Xeon).", "PBEsol single point of a wire, in VASP (32 atoms): 775 s on 32 vCPUs (AMD EPYC).", "PBEsol single point of a bulk crystal, in VASP (2 atoms): 31 s on 16 vCPUs (AMD EPYC).", "RPBE bands of a wire, in VASP (32 atoms): 2,935 s on 32 vCPUs (AMD EPYC).", "RPBE single point of a wire, in VASP (32 atoms): 676 s on 32 vCPUs (AMD EPYC).", "RPBE single point of a bulk crystal, in VASP (2 atoms): 29 s on 16 vCPUs (AMD EPYC)."]}